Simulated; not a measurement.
{"formula": "ZrCoSb", "space_group": "F-43m", "property": "the elastic constants, and the bulk, shear and Young's moduli", "method": {"name": "small strains, starting from the crystal as relaxed in revPBE+D3", "program": "our DFT code", "run_in": "revPBE+D3", "as_run": ["Our DFT code strained the relaxed crystal, in revPBE+D3."], "in_general": "The cell is strained slightly along each independent direction, its atoms are relaxed, and the elastic constants are read from the stresses, in the ground state's own method and magnetic order. The moduli are Hill's means for a dense polycrystal at 0 K. They say how a perfect crystal gives at first, and nothing of when it yields or breaks. Our DFT code, VASP or ABINIT gives the forces and stresses, and our own scripts fit the constants to them. Outside our DFT code they also relax the atoms, and they correct VASP's stress for its cutoff."}, "notes": ["Our DFT code strained the relaxed crystal, in revPBE+D3."], "values": {"bulk_modulus_in_GPa": 152, "shear_modulus_in_GPa": 90, "Young's_modulus_in_GPa": 225}, "structure": {"cell": {"a": 5.999}, "sites": [["Zr", "4a", 0, 0, 0], ["Co", "4c", 0.25, 0.25, 0.25], ["Sb", "4b", 0.5, 0.5, 0.5]], "relaxed_in": "revPBE+D3", "starting_structure": "a calculated one from the Open Quantum Materials Database"}, "notes_on_the_results": {"notes": ["Elastic constants in GPa (atoms relaxed under strains of about 1%): C₁₁ = 304, C₁₂ = 76.7, C₄₄ = 76.9.", "A polycrystal, by Hill's mean: bulk modulus 152 GPa, shear modulus 89.9 GPa, Young's modulus 225 GPa, Poisson's ratio 0.25."]}, "run_times": {"this_calculation": ["Our DFT code, revPBE+D3 relaxation in a fixed cell for the elastic constants, 2 runs (3 atoms, 7×7×7 k-mesh): 5 s (3 steps) and 5 s (4 steps) on 4 vCPUs (AMD EPYC)."]}}